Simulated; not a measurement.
{"formula": "AuVSe2", "space_group": "P6_3/mmc", "property": "altermagnetism and spin splitting", "method": {"name": "r²SCAN", "program": "dft", "known_error": "Its classing of a given order agreed with a second analysis for all 137 antiferromagnets in our tests, so it is as sure as the calculated order and structure."}, "notes": ["These values belong to the calculated collinear order, which may well not be the real one, and another order would have others.", "The values leave out spin–orbit coupling.", "The remaining notes are on the crystal's structure and ground state.", "r²SCAN can choose the wrong magnetic order, or give one to a crystal that really has none."], "caution": "The crystal's structure or ground state is in some doubt; see the notes after the results.", "structure": {"cell": {"a": 3.502, "c": 15.716}, "sites": [["Au", "2a", 0, 0, 0], ["V", "2c", "1/3", "2/3", 0.25], ["Se", "4e", 0, 0, 0.1545]], "relaxed_in": "r²SCAN", "starting_structure": "a calculated one from the Alexandria database"}, "values": {"is_altermagnet": false, "largest_spin_moment_within_a_sphere_μB": 1.52}, "ground_state": {"method": "r²SCAN", "program": "dft", "energy_above_hull_meV_per_atom": 69, "magnetic_order": "antiferromagnetic"}, "notes_on_the_results": {"notes": ["In the calculated order, spins are opposed in 2/3 of the V–V pairs at 3.50 Å. The real crystal's pattern can be another.", "It isn't an altermagnet, since a translation takes one spin's atoms to the other's, which makes the two spins' bands the same at every k-point. None of the orders that were searched is one.", "The remaining notes are on the crystal's structure and ground state.", "A non-collinear magnetic order, of which none was calculated, is likely to be lower.", "In its magnetic order, a distortion shifts atoms by up to 0.05 Å, which is averaged out in the structure that is given.", "Without a U, the gap in r²SCAN of a compound with moments on an open d shell can be several times too narrow."]}}